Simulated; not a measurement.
{"formula": "SrB2TeO6", "space_group": "R-3", "property": "effective masses", "method": {"name": "r²SCAN without spin–orbit coupling or phonons, as the bare bands' conductivity masses, averaged over each edge's carriers at 300 K", "program": "The DFT code and BoltzTraP2 26.3.1", "known_error": "We have no test on bands as narrow as its holes', whose masses depend strongly on the functional, and whose real carriers often hop as small polarons, while in our tests the electrons' masses of 12 semiconductors were 8% off HSE06's."}, "notes": ["A carrier's mass is the harmonic mean over directions.", "The distance to the next band is the least at one k-point, among the states within 0.1 eV of the edge.", "Spin–orbit coupling on its heavy atoms can change the masses markedly.", "Coordinates of k are in the reciprocal axes of the conventional cell.", "The remaining notes are on the crystal's structure and ground state.", "The gap in r²SCAN is typically 20 to 30% too narrow, by our tests.", "With spin–orbit coupling a gap in r²SCAN is usually too narrow, so it needn't be nearer the real one than the gap without."], "structure": {"cell": {"a": 5.049, "c": 17.365}, "sites": [["Sr", "3a", 0, 0, 0], ["B", "6c", 0, 0, 0.2394], ["Te", "3b", 0, 0, 0.5], ["O", "18f", 0.0322, 0.2876, 0.2418]], "relaxed_in": "r²SCAN", "starting_structure": "a calculated one from the Open Quantum Materials Database"}, "values": {"electron_mass_mₑ": 0.98, "electron_masses_by_direction_mₑ": {"in the ab plane": 0.79, "along c": 1.8}, "electron_density_of_states_mass_mₑ": 2.2, "effective_density_of_conduction_states_at_300_K_per_cm3": 8.4e+19, "conduction_bottom_at": "zone-boundary point k = (0.5, 0, 0.5)", "distance_to_the_next_conduction_band_eV": 0.94, "hole_mass_mₑ": 4.1, "hole_masses_by_direction_mₑ": {"in the ab plane": 4.6, "along c": 3.3}, "hole_density_of_states_mass_mₑ": 9.4, "effective_density_of_valence_states_at_300_K_per_cm3": 7.3e+20, "valence_top_at": "zone-boundary point k = (0.5, 0, 0.5)", "distance_to_the_next_valence_band_eV": 1.59}, "ground_state": {"method": "r²SCAN", "program": "dft", "energy_above_hull_meV_per_atom": 135, "magnetic_order": "none"}, "run_times": {"this_property": ["r²SCAN single point with band energies (10 atoms, 81 k-points, bands at 78 k-points): 10 s on 4 vCPUs (AMD EPYC).", "r²SCAN single point with band energies, 4 runs (10 atoms, 81 k-points): from 8 s (bands at 231 k-points) to 12 s (bands at 320 k-points) on 16 vCPUs, summing to 42 s.", "BoltzTraP2, band interpolation and Boltzmann transport (10 atoms, 2 bands, 555 irreducible k-points): 11 s on 4 vCPUs (Intel Xeon).", "Together these used 13 vCPU-minutes."]}}